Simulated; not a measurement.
{"formula": "Ca2Ni3Ga2", "space_group": "C2/m", "property": "Bader charges", "method": {"name": "r²SCAN, with Bader's analysis of the density", "program": "our DFT code", "known_error": "In our tests on over 100 crystals, our DFT code's and VASP's mean charges of an element differed by 0.01 e in the median, and by about 0.3 e at most, in perchlorates, where our DFT code's match a calculation with all the electrons."}, "notes": ["A Bader charge is not an oxidation state: in a salt it's usually smaller, and in an alloy it also counts how the atoms share the space.", "Our own script averages the atoms' charges, and gives any maximum of the density on a bond between two like atoms of a non-metal or metalloid to those atoms.", "Electrons between the atoms, as in an electride, count as an atom's unless the density has a maximum there."], "structure": {"cell": {"a": 10.761, "b": 3.927, "c": 6.704, "beta": 117.79}, "sites": [["Ca", "4i", 0.3591, 0, 0.2536], ["Ni", "2a", 0, 0, 0], ["Ni", "4i", 0.161, 0, 0.4284], ["Ga", "4i", 0.3769, 0, 0.7873]], "relaxed_in": "r²SCAN", "starting_structure": "a calculated one from the Alexandria database"}, "values": {"mean_charges_e": {"Ca": 1.33, "Ni": -0.66, "Ga": -0.34}, "mean_basin_volumes_Å3": {"Ca": 14.8, "Ni": 19.0, "Ga": 19.3}}, "ground_state": {"method": "r²SCAN", "program": "our DFT code", "energy_above_hull_meV_per_atom": 83, "magnetic_order": "none"}, "run_times": {"this_property": ["Our DFT code, r²SCAN single point with Bader charges (7 atoms, 735 k-points): 15 s on 16 vCPUs (Intel Xeon)."]}}